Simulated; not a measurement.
{"formula": "Cs2Au2SnS4", "space_group": "Fddd", "property": "refractive index and optical absorption", "method": {"name": "r²SCAN+rVV10 by independent particles, moved to HSE06's gap, without excitons, local fields, phonons or spin–orbit coupling", "program": "dft", "known_error": "In our tests on 54 crystals with direct gaps over 1.2 eV, it missed the refractive index measured below the gap by 3% on average, while Abbe numbers were about a quarter too high, and absorption near the edge was often only half the measured."}, "notes": ["If p, d or f levels of Au form a band edge, spin–orbit coupling mixes them, which can brighten a weak or forbidden transition, though not one that parity forbids, and can shrink the spread between polarisations.", "The onsets share the error of HSE06's gap. In our tests on 150 semiconductors to which it gave 1 to 4 eV, HSE06 missed the measured gap by 0.3 eV on average, and was up to about 1 eV too narrow in ionic ones.", "The remaining notes are on the crystal's structure and ground state.", "The gap in r²SCAN+rVV10 is typically 20 to 30% too narrow, by our tests.", "With spin–orbit coupling a gap in r²SCAN+rVV10 is usually too narrow, so it needn't be nearer the real one than the gap without."], "caution": "Some of these results are doubtful; see the notes after them.", "structure": {"origin_choice": 2, "cell": {"a": 6.146, "b": 14.191, "c": 24.404}, "sites": [["Cs", "16g", 0.125, 0.125, 0.3075], ["Au", "16g", 0.125, 0.125, 0.5605], ["Sn", "8a", 0.125, 0.125, 0.125], ["S", "32h", 0.0851, 0.2719, 0.4344]], "relaxed_in": "r²SCAN+rVV10", "starting_structure": "a measured one from the Crystallography Open Database"}, "values": {"refractive_index_at_long_wavelengths": 2.25, "electronic_permittivity": 5.04, "refractive_index_at_589_nm": 2.37, "refractive_index_at_589_nm_by_polarisation": {"along a": 2.44, "along b": 2.31, "along c": 2.35}, "birefringence_at_long_wavelengths": 0.106, "birefringence_at_589_nm": 0.131, "abbe_number": 13, "onset_of_direct_absorption_at_1_per_μm_eV": 3.29, "onset_above_band_gap_eV": 0.29, "onset_of_direct_absorption_at_10_per_μm_eV": 3.52, "direct_absorption_at_589_nm_per_μm": 0, "efficiency_of_an_ideal_solar_cell_0.5_μm_thick_by_direct_absorption_percent": 2.2}, "ground_state": {"method": "r²SCAN+rVV10", "program": "dft", "energy_above_hull_meV_per_atom": 0, "magnetic_order": "none"}, "notes_on_the_results": {"notes": ["Every transition is moved up by 0.64 eV, which makes the least direct gap 3.10 eV, as in HSE06. The band gap in HSE06 is 2.99 eV, and without phonons nothing is absorbed between the two.", "The transition across r²SCAN+rVV10's least direct gap, at Γ, is forbidden or nearly so: its Kane energy 2|p|²/m is under 0.01 eV. The first transition at that point whose mean Kane energy is 1 eV or more lies 0.48 eV higher.", "Some polarisation reaches 1 per μm at 3.28 eV, and at 3.37 eV all of them do, a spread of 0.09 eV. By axis, it is first reached at 3.31 eV along a, 3.37 eV along b and 3.28 eV along c.", "Up to 10 eV, the mean ε₂, smoothed, has peaks of 3.5 at 3.8 eV and 7.7 at 6.9 eV.", "Sunlight (AM1.5G) offers 1.9 mA/cm² above the band gap of 2.99 eV, of which a film 500 nm thick on a mirror, with no reflection at its front, absorbs 0.9 by direct transitions. With only the radiative loss of a perfect absorber with that gap, a film's efficiency would be 2.2%.", "Spin–orbit coupling, which is left out, narrows the least direct gap by 0.17 eV, and may move the onsets by as much."]}, "run_times": {"this_property": ["HSE06 single point with band energies (18 atoms, 24 k-points, bands at 2 k-points): 40 s on 32 vCPUs (AMD EPYC).", "r²SCAN+rVV10 single point with independent-particle optics, 2 runs (18 atoms, 40 k-points): 66 s (1 k-point for the optics, 34 empty bands) and 16 min (94 empty bands) on 4 vCPUs (AMD EPYC).", "Together these used 89 vCPU-minutes."]}}